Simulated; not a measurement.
{"material": "amorphous C₅₁H₄₉ at 2.213 g/cm³", "family": "covalent amorphous films", "design": {"base": "C", "second": "H", "second_percent": 49, "third": null, "third_percent": 0, "fourth": null, "fourth_percent": 0, "packing": 98}, "nominal_atomic_percent": {"C": 51.0, "H": 49.0}, "method": "One cell of this glass, which learned potentials quenched from the melt and DFT then relaxed. One cell's values scatter about the glass's. Springs hindered gas molecules from forming while it was hot, and where there is Si they also hinder any O from bonding to C or H. The density is an input. So fast a quench leaves far more dangling bonds than a real film has, and the composition may really crystallise or unmix. VASP then calculated the cells in r²SCAN+rVV10 at one k-point, without spin. A cell counts as relaxed if no force is over 0.15 eV/Å. A learned potential proposes how the ions follow a strain or a field, and directions in which it slides are pinned. That can leave one cell's modulus a fifth too high. The moduli are Voigt's averages, an upper bound. Neighbours are counted within 0.4 Å of the sum of their covalent radii but not across four-membered rings, and their means are over the atoms other than hydrogen. The mean bond length averages each kind of bond's median, and leaves out bonds to hydrogen. The formation energy is from the elements' crystals and molecules, whose runs had their own cutoff and k-meshes, with no correction. The electrons' responses are plain r²SCAN's. The spectrum is of independent electrons on a finer mesh, with the empty bands raised by HSE06's shift. The index is at 633 nm, from ε∞ in a finite field, with that spectrum's dispersion. A defect's absorption can pull a cell's index below √ε∞.", "check_against_measurements": {"summary": "Against measurements on deposited films, at their measured densities, this method's mean error, and its root-mean-square error in a change, were: Young's modulus 15% high and 31% (9 cases, and 4 with no value); index 31% high and 76% (10 cases, and 7 with no value); dielectric constant κ 4% low and 23% (13 cases, and 1 with no value). Over amorphous materials of all sorts, they were 1% high and 2% for 50 bond lengths, and 1% high and 13% for 53 coordination numbers. The index did no better than predicting no change. No formation energy or thermal conductivity was compared.", "properties": {"Young's modulus": {"bar": "missed, with an error in a change of 31%, against a bar of 22% and 143% for predicting no change", "least_change_taken_as_resolved": "37%"}, "dielectric constant κ": {"bar": "missed, with an error in a change of 23%, against a bar of 15% and 40% for predicting no change", "least_change_taken_as_resolved": "27%"}, "mean bond length": {"bar": "missed, with an error in a change of 2.7% among films, against a bar of 2% and 22% for predicting no change", "least_change_taken_as_resolved": "4%"}, "mean coordination number": {"bar": "missed, with an error in a change of 13% (15% among films), against a bar of 10% and 69% for predicting no change", "least_change_taken_as_resolved": "17%"}}, "failed": {"refractive index": "an error in a change of 76%, against a bar of 3.5% and 18% for predicting no change"}}, "atoms_in_the_cell": {"C": 77, "H": 74}, "density_g_per_cm3": 2.213, "youngs_modulus_gpa": 253.095, "mean_coordination": 3.74, "mean_bond_length_angstrom": 1.492, "formation_energy_ev_per_atom": 0.151, "pressure_gpa": 26.636, "bulk_modulus_gpa": 208.816, "shear_modulus_gpa": 97.495, "failures": [], "structure_from_the_learned_potential": {"cubic_cell_side_angstrom": 9.085, "positions_angstrom": {"C": [[3.272, 4.26, 6.972], [4.633, 5.162, 2.682], [6.878, 1.143, 4.234], [3.786, 6.175, 8.319], [5.575, 4.838, 5.027], [4.05, 5.375, 0.312], [1.863, 5.924, 5.29], [5.437, 2.936, 3.421], [8.398, 5.243, 8.488], [1.756, 4.536, 5.153], [2.631, 1.727, 3.891], [3.742, 8.034, 4.088], [0.742, 1.285, 8.512], [1.463, 4.944, 1.005], [4.8, 2.401, 7.438], [3.254, 5.646, 7.168], [2.187, 1.64, 8.527], [0.48, 8.862, 8.502], [0.265, 7.013, 1.124], [7.746, 6.505, 7.811], [3.478, 8.322, 2.641], [0.145, 4.419, 7.575], [6.454, 0.038, 5.136], [2.291, 5.902, 1.867], [7.806, 1.977, 0.389], [4.515, 5.51, 4.138], [6.329, 8.508, 8.553], [8.291, 7.406, 3.441], [6.745, 5.637, 5.613], [6.556, 6.779, 0.955], [8.593, 6.523, 2.289], [6.403, 0.591, 7.594], [2.557, 6.499, 6.314], [4.666, 6.942, 4.446], [2.672, 1.686, 0.887], [1.121, 9.049, 3.146], [4.082, 1.851, 0.998], [4.917, 0.98, 0.268], [3.822, 5.958, 1.671], [8.851, 8.737, 3.603], [7.3, 3.076, 7.05], [5.756, 1.649, 3.396], [1.003, 4.085, 3.963], [8.849, 3.248, 3.908], [6.239, 3.656, 4.41], [2.007, 8.282, 2.475], [7.381, 7.499, 8.927], [8.644, 8.149, 0.421], [7.708, 3.891, 4.294], [5.65, 7.815, 1.624], [5.889, 9.044, 0.795], [2.573, 7.929, 6.69], [5.59, 0.406, 6.324], [4.666, 3.152, 1.197], [0.193, 8.515, 7.071], [7.104, 2.862, 8.528], [6.502, 6.153, 6.999], [4.152, 3.522, 7.837], [7.257, 4.322, 0.02], [5.794, 1.81, 8.305], [4.599, 1.576, 6.238], [2.448, 3.712, 6.02], [8.734, 7.148, 6.85], [7.319, 5.883, 1.904], [1.669, 7.25, 1.53], [4.442, 3.684, 2.576], [0.149, 2.014, 0.577], [1.283, 1.324, 3.55], [0.483, 5.831, 0.228], [4.196, 7.448, 1.655], [1.427, 8.744, 6.224], [8.461, 3.82, 6.502], [8.07, 0.891, 3.333], [7.445, 4.441, 1.482], [4.284, 4.049, 0.086], [7.99, 4.81, 5.408], [0.038, 1.911, 3.577]], "H": [[0.016, 3.093, 6.006], [2.282, 2.652, 6.012], [5.998, 8.039, 2.621], [8.29, 7.182, 5.872], [3.855, 0.227, 2.411], [5.284, 0.928, 2.762], [2.959, 1.047, 4.657], [6.32, 4.784, 8.868], [1.351, 6.545, 4.568], [6.898, 6.493, 4.98], [2.152, 5.721, 2.92], [1.242, 8.49, 5.198], [0.959, 4.246, 1.648], [0.602, 3.63, 8.152], [6.226, 2.976, 5.251], [8.584, 6.84, 4.312], [5.941, 8.417, 4.54], [2.196, 7.523, 0.612], [4.273, 0.381, 8.692], [1.45, 8.447, 8.729], [7.224, 7.499, 3.539], [7.424, 0.789, 7.347], [6.82, 5.869, 2.864], [3.577, 5.106, 4.46], [2.28, 2.626, 8.106], [7.205, 2.163, 6.495], [7.28, 2.153, 1.322], [0.481, 6.487, 6.751], [8.828, 5.452, 5.212], [0.972, 4.992, 7.21], [2.074, 4.353, 0.339], [5.465, 7.923, 8.244], [7.246, 1.901, 4.892], [2.596, 7.986, 7.766], [4.138, 8.929, 4.548], [7.75, 0.923, 2.307], [7.316, 8.612, 5.543], [3.419, 3.477, 2.859], [7.63, 0.968, 0.111], [0.106, 5.719, 2.664], [5.73, 3.001, 1.113], [5.628, 5.331, 2.372], [0.418, 1.503, 1.485], [1.656, 0.722, 6.216], [6.655, 0.485, 1.309], [5.863, 6.172, 0.392], [5.008, 4.457, 5.864], [1.12, 6.242, 8.525], [3.86, 7.229, 8.405], [8.36, 8.833, 1.207], [4.646, 2.139, 5.316], [3.582, 1.188, 6.247], [1.692, 3.665, 3.242], [2.165, 2.478, 1.419], [2.317, 0.746, 1.317], [3.317, 1.579, 3.074], [0.705, 5.019, 3.538], [8.409, 4.061, 1.774], [4.995, 8.604, 6.512], [3.832, 7.848, 0.717], [5.929, 7.06, 6.876], [0.307, 1.701, 7.6], [2.79, 7.877, 4.542], [5.622, 7.141, 3.991], [3.51, 8.366, 6.378], [6.403, 3.646, 6.835], [0.542, 3.007, 0.656], [4.827, 7.017, 5.514], [8.575, 0.158, 6.686], [2.802, 2.709, 4.26], [6.769, 3.834, 2.058], [5.836, 5.482, 7.519], [2.8, 0.97, 7.941], [8.948, 8.852, 4.68]]}}, "structure_relaxed_by_dft": {"cubic_cell_side_angstrom": 9.085, "positions_angstrom": {"C": [[3.264, 4.248, 6.977], [4.624, 5.148, 2.692], [6.885, 1.134, 4.245], [3.797, 6.152, 8.335], [5.589, 4.838, 5.029], [4.026, 5.354, 0.329], [1.867, 5.925, 5.298], [5.445, 2.927, 3.429], [8.393, 5.244, 8.484], [1.765, 4.536, 5.147], [2.638, 1.722, 3.898], [3.787, 8.061, 4.074], [0.706, 1.312, 8.504], [1.46, 4.935, 1.008], [4.799, 2.389, 7.403], [3.258, 5.629, 7.171], [2.145, 1.7, 8.494], [0.473, 8.881, 8.504], [0.264, 7.01, 1.134], [7.742, 6.515, 7.816], [3.48, 8.336, 2.629], [0.141, 4.423, 7.569], [6.477, 0.022, 5.146], [2.287, 5.889, 1.874], [7.787, 1.988, 0.419], [4.52, 5.51, 4.143], [6.325, 8.509, 8.562], [8.283, 7.406, 3.45], [6.759, 5.636, 5.612], [6.553, 6.793, 0.973], [8.589, 6.52, 2.298], [6.403, 0.588, 7.595], [2.563, 6.489, 6.331], [4.699, 6.948, 4.426], [2.645, 1.732, 0.842], [1.119, 9.047, 3.157], [4.068, 1.847, 1.01], [4.871, 0.968, 0.253], [3.818, 5.946, 1.683], [8.844, 8.741, 3.612], [7.305, 3.074, 7.049], [5.756, 1.634, 3.412], [1.021, 4.089, 3.952], [8.86, 3.255, 3.881], [6.252, 3.652, 4.41], [2.003, 8.283, 2.487], [7.38, 7.505, 8.941], [8.647, 8.152, 0.428], [7.725, 3.9, 4.276], [5.639, 7.835, 1.638], [5.865, 9.06, 0.791], [2.587, 7.927, 6.712], [5.596, 0.384, 6.323], [4.705, 3.138, 1.214], [0.201, 8.528, 7.068], [7.086, 2.855, 8.535], [6.506, 6.169, 6.996], [4.152, 3.509, 7.828], [7.237, 4.326, 0.015], [5.783, 1.82, 8.281], [4.587, 1.542, 6.22], [2.448, 3.702, 6.009], [8.739, 7.158, 6.855], [7.314, 5.888, 1.922], [1.666, 7.238, 1.549], [4.444, 3.671, 2.582], [0.133, 2.026, 0.582], [1.282, 1.33, 3.557], [0.478, 5.826, 0.233], [4.189, 7.439, 1.655], [1.443, 8.737, 6.23], [8.471, 3.806, 6.493], [8.065, 0.887, 3.326], [7.433, 4.449, 1.479], [4.3, 4.014, 0.081], [8.008, 4.806, 5.404], [0.043, 1.921, 3.544]], "H": [[0.036, 3.084, 6.004], [2.285, 2.64, 5.994], [5.968, 8.081, 2.637], [8.31, 7.177, 5.868], [3.851, 0.237, 2.367], [5.276, 0.916, 2.776], [2.962, 1.027, 4.653], [6.303, 4.787, 8.847], [1.341, 6.558, 4.595], [6.915, 6.493, 4.981], [2.149, 5.691, 2.929], [1.263, 8.458, 5.206], [0.956, 4.242, 1.663], [0.59, 3.632, 8.149], [6.234, 2.987, 5.261], [8.584, 6.836, 4.317], [5.975, 8.391, 4.549], [2.183, 7.523, 0.625], [4.216, 0.377, 8.679], [1.455, 8.487, 8.737], [7.218, 7.509, 3.538], [7.429, 0.787, 7.364], [6.821, 5.858, 2.885], [3.583, 5.128, 4.487], [2.198, 2.695, 8.083], [7.192, 2.169, 6.485], [7.279, 2.189, 1.358], [0.492, 6.498, 6.773], [8.845, 5.456, 5.221], [0.969, 4.994, 7.202], [2.065, 4.345, 0.33], [5.469, 7.913, 8.251], [7.264, 1.892, 4.898], [2.616, 7.988, 7.792], [4.225, 8.956, 4.503], [7.739, 0.897, 2.301], [7.341, 8.6, 5.552], [3.415, 3.457, 2.848], [7.613, 0.974, 0.16], [0.103, 5.72, 2.676], [5.757, 2.964, 1.155], [5.614, 5.325, 2.372], [0.414, 1.497, 1.478], [1.673, 0.717, 6.2], [6.618, 0.515, 1.312], [5.859, 6.185, 0.411], [5.029, 4.458, 5.871], [1.111, 6.247, 8.529], [3.92, 7.205, 8.398], [8.368, 8.837, 1.219], [4.628, 2.086, 5.283], [3.575, 1.137, 6.243], [1.716, 3.667, 3.235], [2.159, 2.525, 1.397], [2.307, 0.782, 1.275], [3.305, 1.58, 3.064], [0.721, 5.022, 3.528], [8.397, 4.067, 1.761], [5.014, 8.572, 6.512], [3.825, 7.809, 0.706], [5.938, 7.079, 6.859], [0.249, 1.708, 7.589], [2.847, 7.922, 4.564], [5.655, 7.114, 3.961], [3.525, 8.36, 6.395], [6.427, 3.675, 6.846], [0.523, 3.02, 0.665], [4.856, 7.035, 5.496], [8.588, 0.176, 6.671], [2.809, 2.701, 4.28], [6.752, 3.856, 2.065], [5.828, 5.507, 7.518], [2.752, 1.053, 7.875], [8.935, 8.85, 4.69]]}}, "run_times": ["melt and quenches on learned NEPs in LAMMPS, and an anneal on PET-MAD-S 1.6, 6 runs (151 atoms): 6,453 to 6,881 s each on 4 vCPUs (Intel Xeon).", "r²SCAN+rVV10 relaxation in VASP, 6 runs (151 atoms): 277 to 3,397 s each on 16 vCPUs (AMD EPYC, Intel Xeon).", "r²SCAN response to a field in VASP, 2 runs (151 atoms): 369 to 1,120 s each on 16 vCPUs (Intel Xeon).", "r²SCAN+rVV10 force constants in VASP, 2 runs (151 atoms): 609 to 807 s each on 16 vCPUs (AMD EPYC).", "r²SCAN+rVV10 elastic constants in VASP, 6 runs (151 atoms): 631 to 2,157 s each on 16 vCPUs (AMD EPYC, Intel Xeon).", "HSE06 levels in VASP, 4 runs (151 atoms): 57 to 772 s each on 16 vCPUs (AMD EPYC, Intel Xeon).", "r²SCAN optical spectrum in VASP, 4 runs (151 atoms): 418 to 931 s each on 16 vCPUs (AMD EPYC, Intel Xeon).", "r²SCAN response to a field in VASP, with no result, 2 runs: 83 to 3,307 s each on 16 vCPUs (AMD EPYC)."]}